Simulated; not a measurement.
{"material": "amorphous Dy₀.₉Al₀.₁O₁.₀₉N₀.₂₇ on Si", "family": "amorphous insulators on silicon, germanium and other cubic channels", "design": {"channel": "Si", "host": "Dy", "guest": "Al", "share": 0.1, "nitrogen": 0.2}, "what": "one cell of amorphous Dy₀.₉Al₀.₁O₁.₀₉N₀.₂₇", "formula": "Al4Dy37N11O45", "method": "Quenched from the melt with the learned potential PET-MAD, which also gave the vibrations, and relaxed with its cell in r²SCAN (our DFT code). The gap with vibrations is from one snapshot, so its difference from the gap at rest is noisy. A gap is at Γ. It passes over one filled level for every 20 anions, and up to as many empty ones that are spread over fewer than ten atoms. The optical permittivity is from r²SCAN in VASP.", "check_against_measurements": {"summary": "This method failed its check, against internal photoemission from one group on 12 channels and photoemission from seven groups on silicon. Between channels, a change in the insulator's conduction edge over the channel's valence edge was 0.68 eV off (root mean square), where 0.5 was allowed and predicting no change gives 0.70. A change of insulator was 0.69 eV off for electrons, against 0.64, and 0.87 for holes, against 0.92. Without silica, both were about twice as far off as predicting no change. Against internal photoemission, the conduction edges of insulators other than silica lay 0.5 eV too low on silicon, on average, and 0.5 eV too high on germanium. Barriers for holes were 0.7 eV too high on average, and Al₂O₃'s and HfO₂'s on silicon 0.9 to 2.3 eV too high. Nine of the alloy channels weren't compared, SiGe among them. The channel's gap, which the barrier for electrons subtracts, is unchecked, as are the density, the permittivity and the bonds.", "properties": {}}, "known_limit": "Where our DFT code holds a lanthanide's 4f shell in the core, it uses pslibrary's PAW files with an added f projector. That projector was set by agreement with VASP, so a repeat in VASP isn't wholly independent.", "caveats": ["The learned potential treated Dy as Y. DFT has Dy with its 4f shell in the core, so the edges leave out any 4f levels.", "By our own rule, a cell is partly crystallised if its cations' strongest Bragg peak is over half a perfect crystal's. Glassy ones have 0.15 to 0.4 of it, and some lie between.", "The hybrid's gaps of these glasses can miss those of real films by about 2 eV either way. Silica's is 9.9 eV against a measured 8.9 (Afanas'ev and Stesmans, 2000)."], "quench_ps": 13.8, "partly_crystallised": false, "density_g_cm3": 7.882, "optical_permittivity_zz": 4.268, "gap_ev": {"r2scan": 2.902, "hse06": 3.674, "dielectric_dependent_pbe0": 4.279, "dielectric_dependent_pbe0_with_vibrations": 4.017}, "cations": {"Al": {"anions_around": 4.0, "median_bond_angstrom": 1.835}, "Dy": {"anions_around": 5.865, "median_bond_angstrom": 2.314}}, "largest_force_left_ev_angstrom": 0.021, "structure_from_learned_potential": {"lattice_angstrom": [[11.429, 0.0, 0.0], [0.0, 11.429, 0.0], [0.0, 0.0, 11.429]], "sites_fractional": [["Dy", 0.0397, 0.0934, 0.3603], ["O", 0.267, 0.4053, 0.1906], ["Dy", 0.2654, 0.202, 0.1948], ["O", 0.9369, 0.7524, 0.0363], ["O", 0.1591, 0.127, 0.7383], ["O", 0.016, 0.4412, 0.0646], ["Dy", 0.4191, 0.1458, 0.4429], ["Dy", 0.7055, 0.7723, 0.0422], ["Dy", 0.1771, 0.8936, 0.5805], ["Dy", 0.4623, 0.4118, 0.264], ["Dy", 0.2472, 0.6092, 0.3903], ["Dy", 0.7574, 0.2581, 0.4083], ["Dy", 0.2209, 0.3409, 0.5437], ["O", 0.6191, 0.4088, 0.4006], ["O", 0.9531, 0.2475, 0.8123], ["O", 0.2811, 0.0333, 0.1174], ["Dy", 0.4978, 0.7241, 0.2498], ["O", 0.0662, 0.2299, 0.2145], ["Al", 0.1116, 0.2638, 0.812], ["O", 0.5604, 0.925, 0.7068], ["O", 0.3686, 0.2267, 0.6369], ["N", 0.881, 0.4145, 0.3515], ["O", 0.1587, 0.3874, 0.7306], ["O", 0.0794, 0.2187, 0.5002], ["Dy", 0.626, 0.4724, 0.0015], ["N", 0.8123, 0.2094, 0.5833], ["Dy", 0.2155, 0.4383, 0.0113], ["Dy", 0.0118, 0.7873, 0.364], ["O", 0.0823, 0.6303, 0.2582], ["Dy", 0.915, 0.573, 0.9617], ["O", 0.0962, 0.7983, 0.7299], ["N", 0.4747, 0.8954, 0.3597], ["Dy", 0.9448, 0.8701, 0.8877], ["N", 0.0068, 0.9541, 0.5115], ["O", 0.1424, 0.8722, 0.9513], ["Dy", 0.2037, 0.0559, 0.9501], ["O", 0.2463, 0.0926, 0.3539], ["O", 0.5145, 0.8174, 0.0469], ["N", 0.7654, 0.9342, 0.9618], ["Dy", 0.6685, 0.9622, 0.3513], ["Dy", 0.9777, 0.1251, 0.6336], ["O", 0.7692, 0.5822, 0.0885], ["Dy", 0.4119, 0.6643, 0.9872], ["O", 0.6014, 0.661, 0.5743], ["Al", 0.1903, 0.769, 0.8507], ["O", 0.7776, 0.4663, 0.8772], ["O", 0.7973, 0.1765, 0.064], ["Al", 0.3148, 0.0981, 0.7042], ["O", 0.8498, 0.7173, 0.7967], ["O", 0.4989, 0.5618, 0.1269], ["Dy", 0.7401, 0.5146, 0.27], ["N", 0.1711, 0.6274, 0.9322], ["O", 0.6478, 0.3724, 0.1748], ["N", 0.1664, 0.2557, 0.9628], ["O", 0.8274, 0.0956, 0.3062], ["O", 0.9871, 0.054, 0.9777], ["O", 0.345, 0.772, 0.8229], ["Dy", 0.2921, 0.9154, 0.279], ["O", 0.5906, 0.6416, 0.9032], ["O", 0.0425, 0.9227, 0.2314], ["O", 0.32, 0.5338, 0.5803], ["N", 0.7063, 0.8746, 0.5184], ["Dy", 0.8727, 0.9916, 0.1384], ["N", 0.2029, 0.7909, 0.4258], ["Dy", 0.9823, 0.2479, 0.0403], ["Dy", 0.4782, 0.2723, 0.8061], ["Dy", 0.8864, 0.8316, 0.6194], ["N", 0.8781, 0.6899, 0.4807], ["Dy", 0.6864, 0.0551, 0.6274], ["Dy", 0.4958, 0.8385, 0.5545], ["O", 0.4323, 0.5824, 0.3645], ["Dy", 0.6976, 0.6078, 0.746], ["O", 0.1199, 0.4726, 0.4445], ["Dy", 0.5076, 0.4842, 0.5339], ["O", 0.8044, 0.4903, 0.6374], ["Dy", 0.0517, 0.4285, 0.2631], ["Dy", 0.2639, 0.5449, 0.7573], ["O", 0.6077, 0.1198, 0.4594], ["Dy", 0.611, 0.2024, 0.1185], ["N", 0.3783, 0.0786, 0.8479], ["O", 0.862, 0.9922, 0.7307], ["O", 0.7423, 0.8714, 0.2028], ["O", 0.3418, 0.995, 0.59], ["O", 0.3752, 0.3369, 0.4282], ["O", 0.4589, 0.2075, 0.2417], ["Dy", 0.7987, 0.1008, 0.8865], ["O", 0.5449, 0.2955, 0.9788], ["O", 0.6635, 0.6774, 0.3347], ["O", 0.5769, 0.4148, 0.7074], ["Dy", 0.9364, 0.5069, 0.5122], ["Dy", 0.7669, 0.3343, 0.7268], ["Al", 0.7178, 0.7171, 0.4718], ["O", 0.3075, 0.744, 0.1714], ["Dy", 0.4857, 0.9221, 0.8731], ["O", 0.6496, 0.1741, 0.7828], ["O", 0.3717, 0.4724, 0.8896], ["Dy", 0.1237, 0.7408, 0.1011]]}, "structure_after_r2scan": {"lattice_angstrom": [[11.046, 0.206, -0.278], [0.206, 11.552, 0.273], [-0.278, 0.273, 11.564]], "sites_fractional": [["Dy", 0.063, 0.1053, 0.377], ["O", 0.2519, 0.4042, 0.1833], ["Dy", 0.2599, 0.1995, 0.1744], ["O", 0.9228, 0.7594, 0.0436], ["O", 0.1715, 0.1215, 0.7514], ["O", 0.0045, 0.4383, 0.0642], ["Dy", 0.4144, 0.1602, 0.4371], ["Dy", 0.7342, 0.7801, 0.1029], ["Dy", 0.1769, 0.8657, 0.5901], ["Dy", 0.4475, 0.416, 0.2548], ["Dy", 0.2347, 0.6064, 0.4069], ["Dy", 0.7486, 0.2634, 0.4007], ["Dy", 0.2371, 0.3501, 0.5649], ["O", 0.6132, 0.4096, 0.3857], ["O", 0.9721, 0.267, 0.8037], ["O", 0.2867, 0.0267, 0.1191], ["Dy", 0.4844, 0.7231, 0.2558], ["O", 0.0544, 0.226, 0.2133], ["Al", 0.139, 0.2588, 0.8192], ["O", 0.5817, 0.917, 0.7115], ["O", 0.3781, 0.198, 0.6279], ["N", 0.8727, 0.4167, 0.3447], ["O", 0.2295, 0.3721, 0.7634], ["O", 0.1021, 0.2177, 0.5178], ["Dy", 0.6062, 0.4703, 0.9848], ["N", 0.8172, 0.2156, 0.579], ["Dy", 0.2108, 0.4385, 0.9971], ["Dy", 0.9918, 0.7996, 0.357], ["O", 0.0692, 0.6325, 0.2639], ["Dy", 0.9065, 0.5811, 0.9576], ["O", 0.0645, 0.7955, 0.7339], ["N", 0.4723, 0.8926, 0.3566], ["Dy", 0.9383, 0.8746, 0.8908], ["N", 0.0086, 0.9613, 0.5207], ["O", 0.1435, 0.8564, 0.9425], ["Dy", 0.2157, 0.0358, 0.9484], ["O", 0.2518, 0.0956, 0.3464], ["O", 0.5357, 0.804, 0.0503], ["N", 0.7388, 0.951, 0.9836], ["Dy", 0.6591, 0.9693, 0.346], ["Dy", 0.9885, 0.1232, 0.6412], ["O", 0.7564, 0.587, 0.075], ["Dy", 0.4054, 0.6777, 0.9963], ["O", 0.5957, 0.668, 0.5519], ["Al", 0.1644, 0.7384, 0.8477], ["O", 0.7696, 0.4747, 0.8622], ["O", 0.8057, 0.193, 0.0498], ["Al", 0.3251, 0.0754, 0.7062], ["O", 0.8379, 0.722, 0.8009], ["O", 0.5079, 0.5718, 0.1365], ["Dy", 0.722, 0.5141, 0.2516], ["N", 0.1313, 0.6189, 0.9501], ["O", 0.6349, 0.3747, 0.1627], ["N", 0.1806, 0.2401, 0.976], ["O", 0.7645, 0.122, 0.2687], ["O", 0.9836, 0.0488, 0.9736], ["O", 0.3128, 0.7219, 0.8042], ["Dy", 0.2765, 0.9169, 0.2804], ["O", 0.545, 0.6295, 0.8557], ["O", 0.0539, 0.9506, 0.248], ["O", 0.3241, 0.5357, 0.5785], ["N", 0.7047, 0.8787, 0.5117], ["Dy", 0.8849, 0.0217, 0.1479], ["N", 0.1937, 0.7892, 0.426], ["Dy", 0.985, 0.2579, 0.0288], ["Dy", 0.4733, 0.2488, 0.8059], ["Dy", 0.8881, 0.8312, 0.6233], ["N", 0.8822, 0.6903, 0.4909], ["Dy", 0.6907, 0.0573, 0.6227], ["Dy", 0.5, 0.8464, 0.5541], ["O", 0.4209, 0.58, 0.3598], ["Dy", 0.6924, 0.6159, 0.7367], ["O", 0.1108, 0.4656, 0.4523], ["Dy", 0.5171, 0.4877, 0.5211], ["O", 0.7604, 0.4827, 0.6123], ["Dy", 0.0492, 0.4289, 0.2604], ["Dy", 0.3749, 0.5413, 0.7632], ["O", 0.606, 0.1198, 0.4551], ["Dy", 0.6209, 0.2027, 0.1266], ["N", 0.3986, 0.0615, 0.8528], ["O", 0.8613, 0.9955, 0.7387], ["O", 0.8086, 0.8782, 0.2461], ["O", 0.336, 0.969, 0.6021], ["O", 0.3771, 0.3471, 0.4344], ["O", 0.4534, 0.2185, 0.2381], ["Dy", 0.7922, 0.1053, 0.8907], ["O", 0.5724, 0.2835, 0.9604], ["O", 0.6781, 0.6923, 0.3126], ["O", 0.5305, 0.4232, 0.7138], ["Dy", 0.9214, 0.4995, 0.5056], ["Dy", 0.7705, 0.3337, 0.7237], ["Al", 0.7191, 0.7252, 0.4599], ["O", 0.3054, 0.7556, 0.1597], ["Dy", 0.548, 0.9253, 0.8902], ["O", 0.6501, 0.1775, 0.7621], ["O", 0.3905, 0.483, 0.9486], ["Dy", 0.1172, 0.7291, 0.1029]]}, "run_times": ["r²SCAN and HSE06 on the channel's crystal in our DFT code (8 atoms): 26 s on 16 vCPUs (Intel Xeon).", "melt, quench and vibrations of the glass with PET-MAD, 6 runs (97 atoms): 771 to 2,212 s each on 4 vCPUs (AMD EPYC, Intel Xeon).", "r²SCAN relaxation of the glass in our DFT code, 6 runs (97 atoms): 201 to 434 s each on 16 vCPUs (Intel Xeon).", "levels of the glass in our DFT code, once with HSE06 and twice with dielectric-dependent PBE0, 6 runs (97 atoms): 341 to 575 s each on 16 vCPUs (AMD EPYC, Intel Xeon).", "melt and quench of the insulator on the channel with PET-MAD, 10 runs (216 atoms): 539 to 1,076 s each on 16 vCPUs (AMD EPYC, Intel Xeon).", "r²SCAN relaxation of the stack in our DFT code, 10 runs (216 atoms): 137 to 373 s each on 16 vCPUs (AMD EPYC, Intel Xeon)."]}